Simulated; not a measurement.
{"formula": "VO(PO4)", "space_group": "P4/nmm", "property": "band gap", "method": {"name": "HSE06, without phonons or spin–orbit coupling, but for the values that name the coupling", "program": "dft", "known_error": "In our tests on 25 oxides of early transition metals to which it gave 2 to 4 eV, HSE06 missed the measured gap, mostly an edge of absorption, by 0.4 eV on average, and was usually too wide."}, "caution": "The crystal's structure or ground state is in some doubt; see the notes after the results.", "structure": {"origin_choice": 2, "cell": {"a": 6.175, "c": 4.17}, "sites": [["V", "2c", 0.25, 0.25, 0.1231], ["P", "2a", 0.75, 0.25, 0], ["O", "2c", 0.25, 0.25, 0.7468], ["O", "8i", 0.25, 0.5485, 0.2158]], "relaxed_in": "r²SCAN+rVV10", "starting_structure": "a calculated one from the Alexandria database"}, "values": {"band_gap_eV": 2.98, "gap_type": "indirect", "valence_top_at": "Γ", "conduction_bottom_at": "M", "least_direct_gap_eV": 3.29, "least_direct_gap_at": "Γ", "band_gap_with_spin_orbit_eV": 2.98}, "ground_state": {"method": "r²SCAN+rVV10", "program": "dft", "energy_above_hull_meV_per_atom": 21, "band_gap_eV": 1.73, "magnetic_order": "none"}, "notes_on_the_results": {"notes": ["Spin–orbit coupling doesn't change the gap in r²SCAN on this structure, and so is taken not to change HSE06's.", "The remaining notes are on the crystal's structure and ground state.", "The crystal lies 21 meV per atom above another structure of this formula, one from the Materials Project in space group P4/n."]}, "run_times": {"this_property": ["HSE06 single point with band energies (14 atoms, 54 k-points, bands at 4 k-points): 10 s on 16 vCPUs (Intel Xeon).", "r²SCAN single point, 2 runs (14 atoms): 8 s (54 k-points) and 17 s (216 k-points) on 4 vCPUs (Intel Xeon).", "r²SCAN single point with band energies, 2 runs (14 atoms, 54 k-points): 7 s (bands at 6 k-points) and 16 s (bands at 57 k-points) on 4 vCPUs (Intel Xeon).", "r²SCAN+SOC single point with band energies (14 atoms, 54 k-points, with a search for the band edges over many further k-points): 8 s on 16 vCPUs (Intel Xeon).", "Together these used 8.0 vCPU-minutes.", "Of these, the runs added for a study of the band edges with spin–orbit coupling (methods run: r²SCAN, r²SCAN+SOC) used 5.3 vCPU-minutes.", "A calculation may also rest on runs that weren't added for it."]}}